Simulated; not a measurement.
{"formula": "ErPdSb", "space_group": "F-43m", "property": "cell", "units": {"volume": "Å³ per atom", "a": "Å"}, "notes": ["A calculated cell leaves out zero-point and thermal expansion, unless its method names them.", "The starting structure is a calculated one from the Materials Project, with 3 atoms in the primitive cell.", "Our PAW files hold the 4f electrons of Er in the core, as those of a trivalent ion, so its 4f moments and levels are left out unless a method treats that shell by name.", "A method without structure_from relaxed the crystal itself. Its time sums all of its runs on this crystal, with any search of magnetic orders. A method with structure_from starts from that ground state, whose runs its time leaves out, and so does one with relaxed_again_from, which then relaxes the crystal by its own method. Runs on elements and free atoms, which many crystals share, are mostly left out too. Machines differ, so like runs' times can differ severalfold. K-points are counted before symmetry."], "calculated": {"the local density approximation": [{"method": "LDA", "program": "our DFT code", "values": {"volume": 21.85, "a": 6.401}, "vCPU_hours": 0.046, "longest_run": "Our DFT code, LDA relaxation (3 atoms, 7×7×7 k-mesh, 5 steps): 14 s on 4 vCPUs (Intel Xeon)"}], "GGAs": [{"method": "AM05", "program": "VASP 6.6.1", "values": {"volume": 22.47, "a": 6.46}}, {"method": "BLYP", "program": "our DFT code", "values": {"volume": 24.83, "a": 6.679}, "vCPU_hours": 0.042, "longest_run": "Our DFT code, BLYP relaxation (3 atoms, 7×7×7 k-mesh, 5 steps): 14 s on 4 vCPUs (Intel Xeon)"}, {"method": "PBE", "program": "our DFT code", "values": {"volume": 23.55, "a": 6.562}, "vCPU_hours": 0.037, "longest_run": "Our DFT code, PBE relaxation (3 atoms, 7×7×7 k-mesh, 5 steps): 11 s on 4 vCPUs (Intel Xeon)"}, {"method": "PBEsol", "program": "our DFT code", "values": {"volume": 22.5, "a": 6.463}, "vCPU_hours": 0.046, "longest_run": "Our DFT code, PBEsol relaxation (3 atoms, 7×7×7 k-mesh, 5 steps): 13 s on 4 vCPUs (Intel Xeon)"}, {"method": "revPBE", "program": "our DFT code", "values": {"volume": 24.02, "a": 6.605}, "vCPU_hours": 0.038, "longest_run": "Our DFT code, revPBE relaxation (3 atoms, 7×7×7 k-mesh, 5 steps): 13 s on 4 vCPUs (Intel Xeon)"}, {"method": "RPBE", "program": "our DFT code", "values": {"volume": 24.2, "a": 6.622}, "vCPU_hours": 0.039, "longest_run": "Our DFT code, RPBE relaxation (3 atoms, 7×7×7 k-mesh, 5 steps): 13 s on 4 vCPUs (Intel Xeon)"}], "GGAs with dispersion forces": [{"method": "BEEF-vdW", "program": "VASP 6.6.1", "values": {"volume": 23.94, "a": 6.599}}, {"method": "optB86b-vdW", "program": "VASP 6.6.1", "values": {"volume": 22.98, "a": 6.509}}, {"method": "optB88-vdW", "program": "VASP 6.6.1", "values": {"volume": 23.42, "a": 6.55}}, {"method": "PBE+D3", "program": "our DFT code", "values": {"volume": 22.67, "a": 6.48}, "vCPU_hours": 0.044, "longest_run": "Our DFT code, PBE+D3 relaxation (3 atoms, 7×7×7 k-mesh, 5 steps): 10 s on 4 vCPUs (Intel Xeon)"}, {"method": "rev-vdW-DF2", "program": "VASP 6.6.1", "values": {"volume": 23.08, "a": 6.518}}, {"method": "revPBE+D3", "program": "our DFT code", "values": {"volume": 22.34, "a": 6.448}, "vCPU_hours": 0.051, "longest_run": "Our DFT code, revPBE+D3 relaxation (3 atoms, 7×7×7 k-mesh, 7 steps): 15 s on 4 vCPUs (Intel Xeon)"}, {"method": "rVV10", "program": "VASP 6.6.1", "values": {"volume": 24.12, "a": 6.615}}, {"method": "vdW-DF-cx", "program": "VASP 6.6.1", "values": {"volume": 22.65, "a": 6.477}}, {"method": "vdW-DF2", "program": "VASP 6.6.1", "values": {"volume": 25.67, "a": 6.753}}, {"method": "vdW-DF3-opt2", "program": "VASP 6.6.1", "values": {"volume": 22.96, "a": 6.507}}], "meta-GGAs": [{"method": "LAK", "program": "VASP 6.6.1", "values": {"volume": 24.24, "a": 6.625}}, {"method": "MS2", "program": "VASP 6.6.1", "values": {"volume": 22.55, "a": 6.469}}, {"method": "OFR2", "program": "VASP 6.6.1", "values": {"volume": 22.56, "a": 6.469}}, {"method": "revTPSS", "program": "VASP 6.6.1", "values": {"volume": 22.64, "a": 6.477}}, {"method": "r²SCAN", "program": "our DFT code", "values": {"volume": 23.07, "a": 6.518}}, {"method": "r²SCAN", "program": "VASP 6.6.1", "values": {"volume": 23.09, "a": 6.52}}, {"method": "r²SCAN+D3", "program": "our DFT code", "values": {"volume": 22.7, "a": 6.482}, "vCPU_hours": 0.081, "longest_run": "Our DFT code, r²SCAN+D3 single point with band energies (3 atoms, 7×7×7 k-mesh, bands at 72 k-points): 9 s on 4 vCPUs (Intel Xeon)"}, {"method": "r²SCAN+D4", "program": "our DFT code", "values": {"volume": 22.88, "a": 6.499}, "vCPU_hours": 0.082, "longest_run": "Our DFT code, r²SCAN+D4 single point with band energies (3 atoms, 7×7×7 k-mesh, bands at 72 k-points): 9 s on 4 vCPUs (Intel Xeon)"}, {"method": "r²SCAN+rVV10", "program": "our DFT code", "values": {"volume": 22.78, "a": 6.49}}, {"method": "SCAN", "program": "VASP 6.6.1", "values": {"volume": 22.49, "a": 6.462}}], "hybrid functionals": [{"method": "B3LYP", "program": "our DFT code", "values": {"volume": 24.09, "a": 6.612}, "vCPU_hours": 0.48, "longest_run": "Our DFT code, B3LYP relaxation (3 atoms, 5×5×5 k-mesh, 5 steps): 31 s on 16 vCPUs (AMD EPYC)"}, {"method": "HSE06", "program": "our DFT code", "values": {"volume": 23.02, "a": 6.512}}, {"method": "HSE06+D3", "program": "our DFT code", "values": {"volume": 21.88, "a": 6.404}, "vCPU_hours": 0.57, "longest_run": "Our DFT code, HSE06+D3 relaxation (3 atoms, 5×5×5 k-mesh, 5 steps): 46 s on 16 vCPUs (AMD EPYC)"}, {"method": "HSEsol", "program": "our DFT code", "values": {"volume": 22.34, "a": 6.448}, "vCPU_hours": 0.5, "longest_run": "Our DFT code, HSEsol relaxation (3 atoms, 5×5×5 k-mesh, 5 steps): 38 s on 16 vCPUs (AMD EPYC)"}, {"method": "PBE0", "program": "our DFT code", "values": {"volume": 23.02, "a": 6.512}, "vCPU_hours": 0.48, "longest_run": "Our DFT code, PBE0 relaxation (3 atoms, 5×5×5 k-mesh, 4 steps): 24 s on 16 vCPUs (AMD EPYC)"}, {"method": "r²SCAN0", "program": "our DFT code", "values": {"volume": 22.79, "a": 6.491}, "vCPU_hours": 0.51, "longest_run": "Our DFT code, r²SCAN0 relaxation (3 atoms, 5×5×5 k-mesh, 4 steps): 25 s on 16 vCPUs (AMD EPYC)"}, {"method": "r²SCANh", "program": "our DFT code", "values": {"volume": 22.94, "a": 6.505}, "vCPU_hours": 0.55, "longest_run": "Our DFT code, r²SCANh relaxation (3 atoms, 5×5×5 k-mesh, 4 steps): 33 s on 16 vCPUs (AMD EPYC)"}]}}